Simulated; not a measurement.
{"formula": "Rb2CuCl4", "space_group": "Cmce", "property": "the elastic constants, and the bulk, shear and Young's moduli, in a hybrid", "method": {"name": "small strains in a hybrid, starting from the crystal as relaxed in r²SCANh", "program": "dft", "run_in": "r²SCANh", "as_run": ["The DFT code strained the relaxed crystal in r²SCANh. Its stresses aren't corrected for its coarse k-mesh, since we make no such correction for a magnetic insulator."], "in_general": "The crystal is strained slightly along each independent direction, in the hybrid that relaxed it and its own magnetic order. Each cell's atoms are relaxed on a coarse k-mesh, and r²SCAN's change of stress on a fine one corrects for that, except in a magnetic or correlated insulator, or where a strain nearly closes r²SCAN's gap. The moduli are Hill's means at 0 K. The DFT code relaxes the crystal and each strained cell's atoms, and gives the stresses. Our own scripts combine them and fit the constants."}, "notes": ["The DFT code strained the relaxed crystal in r²SCANh. Its stresses aren't corrected for its coarse k-mesh, since we make no such correction for a magnetic insulator."], "structure": {"cell": {"a": 15.639, "b": 7.16, "c": 7.16}, "sites": [["Rb", "8d", 0.3613, 0, 0], ["Cu", "4a", 0, 0, 0], ["Cl", "8d", 0.1505, 0, 0], ["Cl", "8f", 0, 0.224, 0.224]], "relaxed_in": "r²SCANh", "starting_structure": "a measured one from the Crystallography Open Database"}, "values": {"bulk_modulus_in_GPa": 19, "shear_modulus_in_GPa": 9, "Young's_modulus_in_GPa": 23}, "notes_on_the_results": {"notes": ["Elastic constants in GPa (atoms relaxed under strains of about 1%, x along a and y in the plane of a and b): C₁₁ = 43.4, C₁₂ = 11.6, C₁₃ = 11.6, C₂₂ = 29.7, C₂₃ = 10.3, C₃₃ = 29.7, C₄₄ = 14.2, C₅₅ = 5.4, C₆₆ = 5.4.", "A polycrystal, by Hill's mean: bulk modulus 18.5 GPa, shear modulus 8.8 GPa, Young's modulus 22.8 GPa, Poisson's ratio 0.29."]}, "run_times": {"this_calculation": ["r²SCANh relaxation in a fixed cell for the elastic constants, 7 runs (14 atoms, 3×3×3 k-mesh, spin-polarised): from 52 s to 95 s (both of those: 4 steps) on 16 vCPUs, summing to 8.7 min."]}}